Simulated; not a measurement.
{"material": "CaSi on diamond(110)", "family": "contacts to diamond", "design": {"semiconductor": "diamond", "face": "(110)", "contact": "CaSi", "termination": null}, "name": "CaSi on diamond(110)", "semiconductor": "diamond", "semiconductor_face": "(110)", "contact": "CaSi", "contact_structure": "CrB type", "contact_space_group": "Cmcm", "spin": "none, so any magnetic order is left out", "terminating_element": null, "segregated_element": null, "method": "Periodic cells of alternating semiconductor and contact, each with two interfaces and its own orientation of the contact, which takes the strain. The learned potential PET-MAD chose each cell's endings and arrangement. Our DFT code then relaxed all but the semiconductor's middle in r²SCAN (PAW, 480 eV). A barrier joins r²SCAN's Fermi level to the bulk's HSE06 band edges through the electrostatic potential in that middle, with spin–orbit coupling in the valence edge. It and the interface energy are means of the cell's two interfaces. The interface energy is against the bulk semiconductor and the strained contact, whose strain energy is the learned potential's, at the chemical potentials given, which are in the middle of any range that is left free, and against the pure element for any added atoms. That with no reservoir has each cell at the potentials that favour it least, of those that the two crystals allow. A relaxation has settled once its forces are under 0.12 eV/Å and the next step promises under 0.03 eV, or once they are under 0.35 eV/Å and two steps have gained under 0.03 eV.", "check_against_measurements": {"summary": "This method failed its comparison with measurements on such contacts. Against published hole barriers of 38 contacts on bare or terminated diamond, it was 0.62 eV off (root mean square), and 0.31 eV too high on average. The difference between two contacts or terminations was 0.66 eV off, which ties with the 0.67 eV of predicting none. Compounds and interface energies are unchecked. That comparison came before terminated faces were made to keep their order, and a rerun of most of those cases was no better. The calculated gap is 5.30 eV, against a measured 5.47 (as quoted by Baumann and Nemanich, Journal of Applied Physics 83, 2072, 1998). So these values are this method's, and aren't known to be a real contact's.", "properties": {}}, "notes": ["every interface is clean and at 0 K; the search lets the outer 3 to 4 Å of each crystal mix, which for a reactive metal can take up most or all of the contact, as that may be only 11 Å thick", "the search is short and can miss the lowest arrangement, and the barriers have no image lowering or band bending", "the k-mesh is shifted to leave out the zone's centre, so states at a band's very edge aren't sampled; a negative barrier means that the Fermi level lies in the band, and its size is rough", "VASP supplied the band edges' small steps from the k-mesh to the true extrema, and the spin–orbit shift"], "electron_barrier_eV": 4.42, "hole_barrier_eV": 0.87, "hse06_band_gap_eV": 5.3, "interface_energy_J_per_m2": 3.51, "interface_energy_with_no_reservoir_J_per_m2": 3.65, "values_are": "means over the cells", "cells_without_a_result": 0, "barrier_standard_error_eV": 0.1, "barrier_standard_error_is": "from these cells' scatter", "chemical_potentials_against_the_elements_eV": {"C": 0.0, "Ca": -0.61, "Si": -0.61}, "cells": [{"contact_face": "(111)", "contact_strains_percent": [6.6, 1.2], "area_angstrom2": 35.9, "formula": "C96Ca10Si12", "electron_barrier_eV": 4.53, "hole_barrier_eV": 0.77, "interface_energy_J_per_m2": 3.44, "k_mesh": [6, 6, 1], "largest_force_eV_per_angstrom": 0.179, "relaxation_settled": true, "thickest_mixed_layer_angstrom": 0.0, "contact_atoms": 22, "contact_atoms_over_3.6_angstrom_from_the_semiconductors": 14, "structure_from_the_learned_potential": {"lattice_angstrom": [[5.035, 3.561, 0.0], [-5.035, 3.561, 0.0], [-1.499, 2.425, 30.123]], "species": ["Ca", "Si", "Si", "Ca", "Ca", "Si", "Si", "C", "C", "C", "C", "C", "C", "C", "C", "C", "C", "C", "C", "C", "C", "C", "C", "C", "C", "C", "C", "C", "C", "C", "C", "C", "C", "C", "C", "C", "C", "C", "C", "C", "C", "C", "C", "C", "C", "C", "C", "C", "C", "C", "C", "C", "C", "C", "C", "C", "C", "C", "C", "C", "C", "C", "C", "C", "C", "C", "C", "C", "C", "C", "C", "C", "C", "C", "C", "C", "C", "C", "C", "C", "C", "C", "C", "C", "C", "C", "C", "C", "C", "C", "C", "C", "C", "C", "C", "C", "C", "C", "C", "C", "C", "C", "C", "Si", "Si", "Ca", "Ca", "Si", "Si", "Ca", "Ca", "Si", "Si", "Ca", "Ca", "Si", "Si", "Ca"], "cartesian_positions_angstrom": [[-1.588, 1.537, -11.777], [0.473, 4.049, -11.733], [-1.446, 4.189, -10.262], [1.075, 6.228, -9.359], [1.302, 2.779, -9.17], [3.777, 3.832, -8.124], [-1.27, 3.811, -8.036], [1.248, 5.405, -7.046], [1.252, 1.84, -7.013], [-2.479, 2.652, -6.948], [-0.049, 6.228, -6.945], [2.555, 2.664, -6.926], [-0.048, 2.658, -6.944], [-1.26, 1.718, -6.862], [-1.264, 5.292, -6.854], [1.251, 4.468, -5.737], [1.255, 0.901, -5.734], [-0.005, 0.008, -5.665], [-0.008, 3.567, -5.671], [-2.52, 3.565, -5.666], [2.52, 3.579, -5.658], [-1.263, 4.441, -5.604], [3.778, 4.443, -5.613], [1.254, 5.341, -4.418], [1.262, 1.78, -4.419], [0.008, 6.235, -4.409], [0.011, 2.675, -4.408], [2.508, 2.676, -4.404], [-2.531, 2.67, -4.408], [-1.259, 5.352, -4.389], [-1.259, 1.788, -4.388], [-2.518, 3.561, -3.147], [1.259, 4.451, -3.147], [0.0, 0.0, -3.147], [-1.259, 4.451, -3.147], [0.0, 3.561, -3.147], [-1.259, 0.89, -3.147], [2.518, 3.561, -3.147], [1.259, 0.89, -3.147], [-1.259, 5.341, -1.888], [-2.518, 2.67, -1.888], [1.259, 1.78, -1.888], [0.0, 6.231, -1.888], [1.259, 5.341, -1.888], [0.0, 2.67, -1.888], [-1.259, 1.78, -1.888], [2.518, 2.67, -1.888], [0.0, 0.0, -0.629], [-1.259, 4.451, -0.629], [2.518, 3.561, -0.629], [1.259, 0.89, -0.629], [-2.518, 3.561, -0.629], [1.259, 4.451, -0.629], [0.0, 3.561, -0.629], [-1.259, 0.89, -0.629], [1.259, 1.78, 0.629], [0.0, 6.231, 0.629], [-1.259, 1.78, 0.629], [2.518, 2.67, 0.629], [-1.259, 5.341, 0.629], [-2.518, 2.67, 0.629], [1.259, 5.341, 0.629], [0.0, 2.67, 0.629], [2.518, 3.561, 1.888], [1.259, 0.89, 1.888], [0.0, 3.561, 1.888], [-1.259, 0.89, 1.888], [0.0, 0.0, 1.888], [-1.259, 4.451, 1.888], [-2.518, 3.561, 1.888], [1.259, 4.451, 1.888], [-1.259, 1.78, 3.147], [2.518, 2.67, 3.147], [1.259, 5.341, 3.147], [0.0, 2.67, 3.147], [1.259, 1.78, 3.147], [0.0, 6.231, 3.147], [-1.259, 5.341, 3.147], [-2.518, 2.67, 3.147], [-1.257, 4.452, 4.398], [3.779, 4.447, 4.389], [2.511, 3.564, 4.401], [-5.03, 3.554, 4.406], [-2.527, 3.565, 4.408], [0.007, 3.561, 4.407], [-3.783, 4.452, 4.42], [1.259, 4.45, 4.419], [-1.255, 1.801, 5.602], [-1.261, 5.366, 5.616], [2.517, 2.673, 5.661], [0.004, 2.672, 5.668], [0.002, 6.224, 5.67], [-2.513, 2.67, 5.667], [1.261, 1.773, 5.732], [1.265, 5.328, 5.736], [-1.256, 0.951, 6.853], [-1.258, 4.524, 6.86], [4.991, 3.573, 6.939], [2.56, 3.577, 6.942], [-2.475, 3.59, 6.934], [-0.045, 3.583, 6.948], [-3.78, 4.396, 7.009], [1.259, 4.391, 7.04], [-1.259, 2.436, 8.032], [-1.266, 5.966, 8.127], [-3.826, 3.504, 9.185], [1.441, 3.606, 9.366], [-1.066, 2.08, 10.264], [2.051, 5.766, 11.735], [-0.93, 4.729, 11.786], [0.207, 1.203, 12.654], [2.202, 3.586, 12.769], [0.452, 3.684, 14.499], [-2.474, 2.487, 14.76], [-1.539, 6.202, 15.37], [0.579, 1.438, 15.629], [-1.171, 1.535, 17.362], [0.809, 3.926, 17.475]]}, "structure_relaxed_in_r2scan": {"lattice_angstrom": [[5.035, 3.561, 0.0], [-5.035, 3.561, 0.0], [-1.501, 2.499, 30.179]], "species": ["Ca", "Si", "Si", "Ca", "Ca", "Si", "Si", "C", "C", "C", "C", "C", "C", "C", "C", "C", "C", "C", "C", "C", "C", "C", "C", "C", "C", "C", "C", "C", "C", "C", "C", "C", "C", "C", "C", "C", "C", "C", "C", "C", "C", "C", "C", "C", "C", "C", "C", "C", "C", "C", "C", "C", "C", "C", "C", "C", "C", "C", "C", "C", "C", "C", "C", "C", "C", "C", "C", "C", "C", "C", "C", "C", "C", "C", "C", "C", "C", "C", "C", "C", "C", "C", "C", "C", "C", "C", "C", "C", "C", "C", "C", "C", "C", "C", "C", "C", "C", "C", "C", "C", "C", "C", "C", "Si", "Si", "Ca", "Ca", "Si", "Si", "Ca", "Ca", "Si", "Si", "Ca", "Ca", "Si", "Si", "Ca"], "cartesian_positions_angstrom": [[-1.596, 1.441, -11.765], [0.485, 4.066, -11.729], [-1.437, 4.105, -10.292], [1.072, 6.209, -9.348], [1.323, 2.729, -9.189], [3.794, 3.861, -8.127], [-1.268, 3.799, -8.022], [1.255, 5.409, -7.016], [1.258, 1.853, -6.977], [-2.485, 2.649, -6.942], [-0.047, 6.214, -6.94], [2.565, 2.653, -6.933], [-0.044, 2.649, -6.932], [-1.262, 1.723, -6.86], [-1.26, 5.294, -6.858], [1.256, 4.454, -5.734], [1.26, 0.892, -5.722], [-0.004, 0.008, -5.672], [-0.002, 3.566, -5.668], [-2.518, 3.567, -5.669], [2.521, 3.57, -5.669], [-1.261, 4.442, -5.61], [3.776, 4.442, -5.613], [1.259, 5.339, -4.426], [1.26, 1.779, -4.418], [0.006, 6.226, -4.411], [0.01, 2.665, -4.409], [2.511, 2.665, -4.41], [-2.528, 2.665, -4.411], [-1.259, 5.342, -4.389], [-1.26, 1.783, -4.388], [-2.518, 3.561, -3.147], [1.259, 4.451, -3.147], [0.0, 0.0, -3.147], [-1.259, 4.451, -3.147], [0.0, 3.561, -3.147], [-1.259, 0.89, -3.147], [2.518, 3.561, -3.147], [1.259, 0.89, -3.147], [-1.259, 5.341, -1.888], [-2.518, 2.67, -1.888], [1.259, 1.78, -1.888], [0.0, 6.231, -1.888], [1.259, 5.341, -1.888], [0.0, 2.67, -1.888], [-1.259, 1.78, -1.888], [2.518, 2.67, -1.888], [0.0, 0.0, -0.629], [-1.259, 4.451, -0.629], [2.518, 3.561, -0.629], [1.259, 0.89, -0.629], [-2.518, 3.561, -0.629], [1.259, 4.451, -0.629], [0.0, 3.561, -0.629], [-1.259, 0.89, -0.629], [1.259, 1.78, 0.629], [0.0, 6.231, 0.629], [-1.259, 1.78, 0.629], [2.518, 2.67, 0.629], [-1.259, 5.341, 0.629], [-2.518, 2.67, 0.629], [1.259, 5.341, 0.629], [0.0, 2.67, 0.629], [2.518, 3.561, 1.888], [1.259, 0.89, 1.888], [0.0, 3.561, 1.888], [-1.259, 0.89, 1.888], [0.0, 0.0, 1.888], [-1.259, 4.451, 1.888], [-2.518, 3.561, 1.888], [1.259, 4.451, 1.888], [-1.259, 1.78, 3.147], [2.518, 2.67, 3.147], [1.259, 5.341, 3.147], [0.0, 2.67, 3.147], [1.259, 1.78, 3.147], [0.0, 6.231, 3.147], [-1.259, 5.341, 3.147], [-2.518, 2.67, 3.147], [-1.261, 4.451, 4.391], [3.775, 4.45, 4.389], [2.51, 3.567, 4.41], [-5.03, 3.569, 4.407], [-2.528, 3.568, 4.41], [0.006, 3.566, 4.413], [-3.779, 4.452, 4.418], [1.259, 4.452, 4.424], [-1.257, 1.79, 5.613], [-1.257, 5.357, 5.612], [2.519, 2.664, 5.669], [-0.001, 2.668, 5.672], [-0.001, 6.228, 5.666], [-2.514, 2.666, 5.669], [1.257, 1.779, 5.724], [1.261, 5.34, 5.732], [-1.26, 0.938, 6.857], [-1.26, 4.518, 6.86], [4.986, 3.58, 6.931], [2.56, 3.581, 6.936], [-2.475, 3.591, 6.929], [-0.04, 3.589, 6.943], [-3.779, 4.381, 6.977], [1.258, 4.385, 7.013], [-1.254, 2.435, 8.021], [-1.279, 5.943, 8.124], [-3.841, 3.489, 9.181], [1.44, 3.577, 9.346], [-1.085, 2.089, 10.283], [2.025, 5.725, 11.724], [-0.934, 4.782, 11.736], [0.204, 1.208, 12.659], [2.197, 3.6, 12.805], [0.444, 3.67, 14.502], [-2.494, 2.516, 14.756], [-1.529, 6.216, 15.41], [0.566, 1.505, 15.662], [-1.186, 1.569, 17.36], [0.813, 3.959, 17.513]]}}, {"contact_face": "(010)", "contact_strains_percent": [5.4, -4.1], "area_angstrom2": 53.8, "formula": "C144Ca18Si18", "electron_barrier_eV": 4.32, "hole_barrier_eV": 0.97, "interface_energy_J_per_m2": 3.59, "k_mesh": [6, 2, 1], "largest_force_eV_per_angstrom": 0.192, "relaxation_settled": true, "thickest_mixed_layer_angstrom": 0.0, "contact_atoms": 36, "contact_atoms_over_3.6_angstrom_from_the_semiconductors": 24, "structure_from_the_learned_potential": {"lattice_angstrom": [[2.518, 3.561, 0.0], [-10.071, 7.121, 0.0], [-0.3, 2.618, 31.478]], "species": ["Ca", "Ca", "Ca", "Ca", "Ca", "Ca", "Si", "Si", "Si", "C", "C", "C", "C", "C", "C", "C", "C", "C", "C", "C", "C", "C", "C", "C", "C", "C", "C", "C", "C", "C", "C", "C", "C", "C", "C", "C", "C", "C", "C", "C", "C", "C", "C", "C", "C", "C", "C", "C", "C", "C", "C", "C", "C", "C", "C", "C", "C", "C", "C", "C", "C", "C", "C", "C", "C", "C", "C", "C", "C", "C", "C", "C", "C", "C", "C", "C", "C", "C", "C", "C", "C", "C", "C", "C", "C", "C", "C", "C", "C", "C", "C", "C", "C", "C", "C", "C", "C", "C", "C", "C", "C", "C", "C", "C", "C", "C", "C", "C", "C", "C", "C", "C", "C", "C", "C", "C", "C", "C", "C", "C", "C", "C", "C", "C", "C", "C", "C", "C", "C", "C", "C", "C", "C", "C", "C", "C", "C", "C", "C", "C", "C", "C", "C", "C", "C", "C", "C", "C", "C", "C", "C", "C", "C", "Si", "Si", "Si", "Ca", "Ca", "Ca", "Ca", "Ca", "Ca", "Si", "Si", "Si", "Si", "Si", "Si", "Ca", "Ca", "Ca", "Ca", "Ca", "Ca", "Si", "Si", "Si", "Si", "Si", "Si"], "cartesian_positions_angstrom": [[-5.141, 8.59, -11.643], [-1.7, 6.297, -11.6], [1.634, 3.883, -11.526], [-4.946, 5.609, -9.405], [-1.224, 3.466, -9.043], [-7.975, 7.869, -8.928], [-5.046, 8.058, -8.175], [1.433, 3.789, -8.164], [-3.839, 3.491, -8.145], [-3.792, 5.325, -6.998], [-1.233, 1.829, -6.999], [-5.041, 6.243, -6.988], [-6.337, 5.413, -6.94], [-7.591, 9.751, -6.944], [-6.257, 8.98, -6.939], [-2.495, 6.144, -6.936], [-2.569, 2.612, -6.932], [0.079, 2.67, -6.926], [-1.264, 5.242, -6.914], [-7.552, 6.313, -6.9], [-8.817, 8.873, -6.877], [-3.774, 8.004, -5.68], [-2.525, 7.112, -5.677], [-5.039, 7.123, -5.674], [-1.264, 4.41, -5.675], [-3.782, 4.44, -5.672], [-2.522, 3.538, -5.667], [-7.549, 7.154, -5.66], [0.006, 3.571, -5.664], [-10.061, 7.128, -5.654], [-6.297, 8.027, -5.667], [-8.808, 8.003, -5.656], [-1.248, 0.906, -5.657], [-6.298, 5.34, -4.413], [-3.778, 5.345, -4.413], [-5.04, 6.227, -4.409], [-2.515, 6.227, -4.411], [-2.522, 2.664, -4.406], [-1.254, 1.788, -4.405], [-1.259, 5.33, -4.409], [-7.553, 6.238, -4.403], [-7.552, 9.792, -4.401], [-6.29, 8.905, -4.408], [0.008, 2.674, -4.4], [-8.812, 8.899, -4.394], [-7.553, 7.121, -3.147], [-6.294, 8.011, -3.147], [-2.518, 7.121, -3.147], [-3.777, 4.451, -3.147], [-5.036, 7.121, -3.147], [-3.777, 8.011, -3.147], [-2.518, 3.561, -3.147], [-1.259, 4.451, -3.147], [-7.553, 10.682, -3.147], [-8.812, 8.011, -3.147], [0.0, 3.561, -3.147], [-1.259, 0.89, -3.147], [-6.294, 8.902, -1.888], [-7.553, 6.231, -1.888], [-3.777, 5.341, -1.888], [-2.518, 6.231, -1.888], [-6.294, 5.341, -1.888], [-5.036, 6.231, -1.888], [-1.259, 5.341, -1.888], [-2.518, 2.67, -1.888], [-8.812, 8.902, -1.888], [-7.553, 9.792, -1.888], [-1.259, 1.78, -1.888], [0.0, 2.67, -1.888], [-7.553, 7.121, -0.629], [-6.294, 8.011, -0.629], [-2.518, 7.121, -0.629], [-3.777, 4.451, -0.629], [-5.036, 7.121, -0.629], [-3.777, 8.011, -0.629], [-2.518, 3.561, -0.629], [-1.259, 4.451, -0.629], [-7.553, 10.682, -0.629], [-8.812, 8.011, -0.629], [0.0, 3.561, -0.629], [1.259, 4.451, -0.629], [-6.294, 8.902, 0.629], [-7.553, 6.231, 0.629], [-3.777, 5.341, 0.629], [-2.518, 6.231, 0.629], [-6.294, 5.341, 0.629], [-5.036, 6.231, 0.629], [-1.259, 5.341, 0.629], [-2.518, 2.67, 0.629], [-8.812, 8.902, 0.629], [-7.553, 9.792, 0.629], [-1.259, 1.78, 0.629], [0.0, 2.67, 0.629], [-7.553, 7.121, 1.888], [-6.294, 8.011, 1.888], [-2.518, 7.121, 1.888], [-3.777, 4.451, 1.888], [-5.036, 7.121, 1.888], [-3.777, 8.011, 1.888], [-2.518, 3.561, 1.888], [-1.259, 4.451, 1.888], [-7.553, 10.682, 1.888], [-8.812, 8.011, 1.888], [0.0, 3.561, 1.888], [1.259, 4.451, 1.888], [-6.294, 8.902, 3.147], [-7.553, 6.231, 3.147], [-3.777, 5.341, 3.147], [-2.518, 6.231, 3.147], [-6.294, 5.341, 3.147], [-5.036, 6.231, 3.147], [-1.259, 5.341, 3.147], [-2.518, 2.67, 3.147], [-8.812, 8.902, 3.147], [-7.553, 9.792, 3.147], [-1.259, 1.78, 3.147], [0.0, 2.67, 3.147], [-3.778, 4.454, 4.395], [-5.031, 3.559, 4.4], [-2.531, 3.555, 4.4], [-3.78, 8.001, 4.404], [0.004, 3.566, 4.407], [-1.267, 4.44, 4.405], [-6.293, 8.01, 4.414], [-1.257, 0.901, 4.406], [-5.038, 7.11, 4.406], [0.004, 0.006, 4.41], [-7.552, 7.123, 4.41], [-8.806, 8.014, 4.414], [-2.527, 6.226, 5.651], [-3.774, 5.35, 5.653], [-1.269, 5.327, 5.654], [0.004, 2.692, 5.667], [-5.038, 6.192, 5.666], [-2.528, 2.666, 5.664], [-6.295, 5.321, 5.665], [-6.295, 8.908, 5.677], [-7.543, 9.801, 5.674], [-7.551, 6.228, 5.676], [-1.257, 1.822, 5.674], [1.263, 1.793, 5.675], [-3.774, 4.476, 6.87], [-5.031, 7.039, 6.902], [-1.262, 0.996, 6.923], [-2.594, 3.565, 6.925], [-0.03, 0.088, 6.938], [0.046, 3.619, 6.931], [-3.81, 7.934, 6.942], [-6.242, 7.942, 6.939], [-4.998, 3.598, 6.937], [-7.54, 7.116, 6.985], [-1.286, 4.408, 6.998], [-8.797, 8.025, 6.997], [1.316, 2.743, 8.148], [-1.438, 6.008, 8.158], [-5.026, 8.869, 8.172], [-4.62, 5.464, 8.934], [-1.305, 2.75, 9.05], [-7.649, 7.746, 9.419], [-1.625, 5.911, 11.54], [1.709, 3.497, 11.62], [-4.928, 8.329, 11.661], [-1.216, 2.913, 12.311], [-4.539, 5.347, 12.31], [-7.903, 7.698, 12.4], [0.452, 1.756, 13.814], [-2.871, 4.122, 13.761], [-6.204, 6.511, 13.821], [0.04, 4.721, 14.544], [-3.263, 7.094, 14.537], [-6.661, 9.481, 14.57], [0.451, 1.757, 16.957], [-2.853, 4.129, 16.952], [-6.222, 6.49, 16.928], [0.059, 4.728, 17.728], [-3.265, 7.094, 17.678], [-6.678, 9.461, 17.671], [1.728, 3.506, 19.178], [-1.594, 5.935, 19.179], [-4.978, 8.275, 19.093]]}, "structure_relaxed_in_r2scan": {"lattice_angstrom": [[2.518, 3.561, 0.0], [-10.071, 7.121, 0.0], [-0.207, 2.697, 31.183]], "species": ["Ca", "Ca", "Ca", "Ca", "Ca", "Ca", "Si", "Si", "Si", "C", "C", "C", "C", "C", "C", "C", "C", "C", "C", "C", "C", "C", "C", "C", "C", "C", "C", "C", "C", "C", "C", "C", "C", "C", "C", "C", "C", "C", "C", "C", "C", "C", "C", "C", "C", "C", "C", "C", "C", "C", "C", "C", "C", "C", "C", "C", "C", "C", "C", "C", "C", "C", "C", "C", "C", "C", "C", "C", "C", "C", "C", "C", "C", "C", "C", "C", "C", "C", "C", "C", "C", "C", "C", "C", "C", "C", "C", "C", "C", "C", "C", "C", "C", "C", "C", "C", "C", "C", "C", "C", "C", "C", "C", "C", "C", "C", "C", "C", "C", "C", "C", "C", "C", "C", "C", "C", "C", "C", "C", "C", "C", "C", "C", "C", "C", "C", "C", "C", "C", "C", "C", "C", "C", "C", "C", "C", "C", "C", "C", "C", "C", "C", "C", "C", "C", "C", "C", "C", "C", "C", "C", "C", "C", "Si", "Si", "Si", "Ca", "Ca", "Ca", "Ca", "Ca", "Ca", "Si", "Si", "Si", "Si", "Si", "Si", "Ca", "Ca", "Ca", "Ca", "Ca", "Ca", "Si", "Si", "Si", "Si", "Si", "Si"], "cartesian_positions_angstrom": [[-5.203, 8.538, -11.526], [-1.758, 6.231, -11.449], [1.579, 3.819, -11.446], [-5.082, 5.503, -9.314], [-1.226, 3.381, -9.01], [-7.981, 7.875, -8.878], [-5.056, 8.007, -8.131], [1.428, 3.802, -8.147], [-3.825, 3.44, -8.14], [-3.787, 5.334, -6.994], [-1.233, 1.834, -6.981], [-5.048, 6.227, -6.971], [-6.345, 5.384, -6.933], [-7.59, 9.753, -6.94], [-6.264, 8.96, -6.938], [-2.5, 6.162, -6.929], [-2.551, 2.637, -6.922], [0.078, 2.682, -6.921], [-1.256, 5.269, -6.918], [-7.556, 6.293, -6.893], [-8.819, 8.886, -6.866], [-3.774, 8.01, -5.676], [-2.528, 7.112, -5.684], [-5.038, 7.126, -5.674], [-1.259, 4.417, -5.673], [-3.785, 4.444, -5.682], [-2.519, 3.547, -5.667], [-7.552, 7.156, -5.661], [0.012, 3.574, -5.662], [-10.068, 7.126, -5.658], [-6.296, 8.03, -5.664], [-8.815, 8.002, -5.656], [-1.246, 0.914, -5.656], [-6.295, 5.342, -4.409], [-3.781, 5.341, -4.416], [-5.038, 6.228, -4.413], [-2.522, 6.227, -4.414], [-2.524, 2.667, -4.406], [-1.254, 1.795, -4.403], [-1.263, 5.336, -4.408], [-7.549, 6.238, -4.405], [-7.558, 9.789, -4.406], [-6.29, 8.913, -4.405], [0.01, 2.674, -4.402], [-8.814, 8.899, -4.395], [-7.553, 7.121, -3.147], [-6.294, 8.011, -3.147], [-2.518, 7.121, -3.147], [-3.777, 4.451, -3.147], [-5.036, 7.121, -3.147], [-3.777, 8.011, -3.147], [-2.518, 3.561, -3.147], [-1.259, 4.451, -3.147], [-7.553, 10.682, -3.147], [-8.812, 8.011, -3.147], [0.0, 3.561, -3.147], [-1.259, 0.89, -3.147], [-6.294, 8.902, -1.888], [-7.553, 6.231, -1.888], [-3.777, 5.341, -1.888], [-2.518, 6.231, -1.888], [-6.294, 5.341, -1.888], [-5.036, 6.231, -1.888], [-1.259, 5.341, -1.888], [-2.518, 2.67, -1.888], [-8.812, 8.902, -1.888], [-7.553, 9.792, -1.888], [-1.259, 1.78, -1.888], [0.0, 2.67, -1.888], [-7.553, 7.121, -0.629], [-6.294, 8.011, -0.629], [-2.518, 7.121, -0.629], [-3.777, 4.451, -0.629], [-5.036, 7.121, -0.629], [-3.777, 8.011, -0.629], [-2.518, 3.561, -0.629], [-1.259, 4.451, -0.629], [-7.553, 10.682, -0.629], [-8.812, 8.011, -0.629], [0.0, 3.561, -0.629], [1.259, 4.451, -0.629], [-6.294, 8.902, 0.629], [-7.553, 6.231, 0.629], [-3.777, 5.341, 0.629], [-2.518, 6.231, 0.629], [-6.294, 5.341, 0.629], [-5.036, 6.231, 0.629], [-1.259, 5.341, 0.629], [-2.518, 2.67, 0.629], [-8.812, 8.902, 0.629], [-7.553, 9.792, 0.629], [-1.259, 1.78, 0.629], [0.0, 2.67, 0.629], [-7.553, 7.121, 1.888], [-6.294, 8.011, 1.888], [-2.518, 7.121, 1.888], [-3.777, 4.451, 1.888], [-5.036, 7.121, 1.888], [-3.777, 8.011, 1.888], [-2.518, 3.561, 1.888], [-1.259, 4.451, 1.888], [-7.553, 10.682, 1.888], [-8.812, 8.011, 1.888], [0.0, 3.561, 1.888], [1.259, 4.451, 1.888], [-6.294, 8.902, 3.147], [-7.553, 6.231, 3.147], [-3.777, 5.341, 3.147], [-2.518, 6.231, 3.147], [-6.294, 5.341, 3.147], [-5.036, 6.231, 3.147], [-1.259, 5.341, 3.147], [-2.518, 2.67, 3.147], [-8.812, 8.902, 3.147], [-7.553, 9.792, 3.147], [-1.259, 1.78, 3.147], [0.0, 2.67, 3.147], [-3.775, 4.454, 4.394], [-5.03, 3.562, 4.407], [-2.529, 3.558, 4.403], [-3.779, 8.0, 4.406], [0.005, 3.568, 4.403], [-1.265, 4.437, 4.403], [-6.293, 8.011, 4.412], [-1.253, 0.894, 4.407], [-5.039, 7.114, 4.406], [0.005, 0.002, 4.414], [-7.55, 7.124, 4.412], [-8.808, 8.01, 4.416], [-2.521, 6.223, 5.658], [-3.774, 5.348, 5.658], [-1.272, 5.315, 5.658], [-0.004, 2.686, 5.663], [-5.035, 6.196, 5.664], [-2.529, 2.656, 5.661], [-6.291, 5.323, 5.664], [-6.297, 8.909, 5.677], [-7.55, 9.799, 5.682], [-7.547, 6.228, 5.674], [-1.26, 1.811, 5.672], [1.261, 1.786, 5.682], [-3.771, 4.466, 6.869], [-5.033, 7.061, 6.894], [-1.266, 0.961, 6.918], [-2.599, 3.548, 6.92], [-0.02, 0.07, 6.926], [0.029, 3.593, 6.921], [-3.808, 7.957, 6.94], [-6.244, 7.97, 6.933], [-5.002, 3.6, 6.939], [-7.542, 7.126, 6.97], [-1.29, 4.398, 6.984], [-8.802, 8.018, 6.993], [1.306, 2.795, 8.139], [-1.437, 5.988, 8.15], [-5.021, 8.904, 8.133], [-4.618, 5.469, 8.883], [-1.295, 2.833, 9.009], [-7.518, 7.845, 9.32], [-1.591, 5.953, 11.461], [1.745, 3.542, 11.469], [-4.879, 8.355, 11.54], [-1.171, 2.961, 12.208], [-4.512, 5.376, 12.185], [-7.86, 7.728, 12.291], [0.498, 1.788, 13.651], [-2.829, 4.149, 13.625], [-6.175, 6.546, 13.666], [0.085, 4.751, 14.4], [-3.225, 7.119, 14.391], [-6.62, 9.513, 14.422], [0.486, 1.787, 16.812], [-2.824, 4.154, 16.804], [-6.189, 6.513, 16.779], [0.091, 4.757, 17.58], [-3.237, 7.118, 17.552], [-6.635, 9.481, 17.534], [1.774, 3.53, 19.019], [-1.568, 5.945, 18.995], [-4.95, 8.301, 18.907]]}}], "notes_on_the_results": {"notes": ["the search could add or remove atoms at the chemical potentials given, as if from a reservoir, and the interface energy includes what that gained; had the two crystals been their only source, with pure elements left over, the same cells would give 3.65 J/m², or less if those elements reacted in turn"]}, "run_times": ["structure search with the learned potential PET-MAD, 2 runs (118 to 180 atoms): 714 to 1,160 s each on 16 vCPUs (AMD EPYC).", "r²SCAN relaxation in our DFT code, 2 runs (118 to 180 atoms): 127 to 872 s each on 16 vCPUs (Intel Xeon).", "r²SCAN single point in our DFT code (118 atoms): 271 s on 16 vCPUs (Intel Xeon).", "r²SCAN single point in our DFT code (180 atoms): 127 s on 16 vCPUs (Intel Xeon)."]}